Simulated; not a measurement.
{"formula": "BaCaBi", "space_group": "P4/nmm", "property": "optical response and colour of a metal", "method": {"name": "r²SCAN+rVV10", "program": "dft", "known_error": "In our tests on 21 metals, its reflectance near 633 nm missed the measured one by 4 percentage points in the median, but by 19 to 28 in copper, TiN and AuAl₂, and in an earlier test by 38 in VN."}, "notes": ["The spectrum is that of independent particles, without local fields or spin–orbit coupling. The free electrons' damping isn't calculated, but taken as 0.1 eV. The transitions between bands are smeared by 0.1 eV, and their lifetimes, which would smooth peaks and dips, are left out.", "A reflectance is a flat surface's at normal incidence, and the colour is that of its mirror reflection in daylight. They and ε are means over polarisations. The film is free-standing and has that mean ε, and the sunlight is AM1.5G. The sphere is far smaller than the wavelength, and a value for a range is a mean over photon energy.", "These are the figures of the magnetic order that is given, and can change much with that order. The plasma energy and colour can be far off if the moments are false.", "The lowest plasmon is taken as the first energy at which ε₁ rises through zero with an ε₂ under 2, or under 5 if that zero is sharp. The strongest peak of energy loss can lie far higher. Over 8 eV ε₁ often grazes zero, so the plasmon can be many eV wide, and another zero could have counted. Its energy hasn't been tested against measurement."], "caution": "The crystal's structure or ground state is in some doubt; see the notes after the results.", "structure": {"origin_choice": 2, "cell": {"a": 5.005, "c": 9.263}, "sites": [["Ba", "2c", 0.25, 0.25, 0.3528], ["Ca", "2a", 0.75, 0.25, 0], ["Bi", "2c", 0.25, 0.25, 0.7563]], "relaxed_in": "r²SCAN+rVV10", "starting_structure": "a calculated one from the Alexandria database"}, "values": {"unscreened_plasma_energy_of_free_electrons_eV": 1.23, "polarisation_of_plasmon_and_onset": "none, as they are those of the mean ε", "lowest_plasmon_eV": 10.1, "interband_onset_eV": null, "reflectance_percent": {"450 nm": 39, "550 nm": 34, "633 nm": 30, "650 nm": 30}, "permittivity_at_633_nm": {"ε1": 9.3, "ε2": 5.3}, "interband_ε2": {"0.5 eV": 14, "0.75 eV": 7.2, "1 eV": 4.0, "1.25 eV": 5.3, "1.5 eV": 5.7, "2 eV": 5.2, "3 eV": 12, "5 eV": 5.9}, "colour_CIELAB": {"L*": 65, "a*": -2, "b*": -7, "C*": 7}, "sunlight_absorbed_by_an_opaque_piece_percent": 67, "daylight_through_a_10_nm_film_percent": 46, "width_of_hyperbolic_range_eV": 0.0, "absorption_of_a_small_sphere_in_water_um2_per_um3": {"400 to 700 nm": 9.6, "700 to 1350 nm": 4.3}, "mean_interband_ε2_from_800_to_2500_nm": 6.5}, "ground_state": {"method": "r²SCAN+rVV10", "program": "dft", "energy_above_hull_meV_per_atom": 70, "magnetic_order": "ferromagnetic", "kind_of_order_is_decided_in_this_method": false}, "notes_on_the_results": {"notes": ["The free electrons' plasma energy is 1.23 eV (1.2 across c and 1.3 along c). The mean ε₁ first rises through zero at 0.25 eV, but with an ε₂ of 16 that is too damped to count as a plasmon. The lowest zero that is sharp, or has little loss, is the plasmon at 10.10 eV.", "Up to 8 eV, the mean ε₂ of the transitions between bands has local peaks of 14 at 0.5 eV and 13 at 2.9 eV. It is already over 1 at 0.3 eV, the lowest energy that is looked at, so no onset is given. A clear window, in which it stays under 1 just above the plasmon, is looked for only where the plasmon lies under 5 eV.", "At 633 nm, depending on the polarisation, it reflects 31% across c and 27% along c, a contrast of 4 points.", "The absorption of a small sphere of it in water has no strong, clear peak between 0.5 and 5 eV, but rises to 69 μm² per μm³ by 5 eV. The sphere's plasmon needs ε₁ near −3.5 and a small ε₂.", "From 4.66 eV to 5.26 eV, ε₁ is negative for one polarisation and positive for another, and that is the widest of several such stretches. But to count as hyperbolic it has to be larger in size than ε₂ in both, and no such range is 0.05 eV wide. Within that stretch it comes nearest at 5.06 eV, where ε is −1.4 + 6.1i across c and 1.3 + 5.8i along c.", "The remaining notes are on the crystal's structure and ground state.", "The crystal lies 70 meV per atom above another structure of this formula, one from OQMD in space group I4/mmm.", "The magnetic order is undecided, since the lowest states are too close to rank with confidence. DFT often gives a metal weak moments that the real one lacks, so this one's may not be real."]}, "run_times": {"this_property": ["r²SCAN+rVV10 single point with independent-particle optics (6 atoms, 392 k-points, 196-point k-mesh for the optics, 119 bands, k·p interpolation between the k-points, spin-polarised): 1.9 min on 4 vCPUs (Intel Xeon)."]}}